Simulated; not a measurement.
{"formula": "CeRhSe3", "space_group": "Pnma", "property": "magnetic ground state among collinear orders", "method": {"name": "r²SCAN", "program": "dft", "known_error": "On compounds of Ce, Yb and the actinides in our tests, it told rightly whether a magnet has a net moment or is an antiferromagnet in 29 of 41, and gave moments to 30 of 43 that have no magnetic order. Its competing phases and elements may have used any of our builds. Put on one zero, their energies agreed within 0.13 meV per atom in nine of ten, but about one magnetic run in fifty ended in another state."}, "notes": ["The moments are spins alone, and a site's is that within a sphere whose radius is about 0.4 of its atom's shortest bond.", "r²SCAN leaves the 4f electron of trivalent Ce at the Fermi level, which can make an insulator a metal. A partly filled 4f shell has several states in r²SCAN, and a calculation can end in one that is up to 0.1 eV per atom above the lowest.", "Beside the open 4f shell of trivalent Ce, Eu or Yb, the gap in r²SCAN usually opens at the 4f levels, and was 4 to 8 times too narrow in our tests on five oxides.", "The moment on Ce is the spin alone, without the orbital moment, which opposes the spin and is usually larger."], "caution": "Some of these results are doubtful; see the notes after them.", "structure": {"cell": {"a": 8.149, "b": 3.975, "c": 13.523}, "sites": [["Ce", "4c", 0.1045, 0.25, 0.1714], ["Rh", "4c", 0.3282, 0.25, 0.9512], ["Se", "4c", 0.0002, 0.25, 0.3983], ["Se", "4c", 0.1796, 0.25, 0.7875], ["Se", "4c", 0.3462, 0.25, 0.5016]], "relaxed_in": "r²SCAN", "starting_structure": "a guess, made by putting other elements into another crystal's structure, and relaxing or resizing it with learned potentials"}, "values": {"magnetic_order": "antiferromagnetic", "kind_of_order_is_decided_in_this_method": false, "net_moment_μB_per_formula_unit": 0.0, "site_moments_μB": {"Ce": [1.0, -1.0]}, "list_of_orders": [{"order": "the ground state's order (spins opposed in all of the Ce–Ce pairs at 3.98 Å, none at 4.59 Å, half at 5.37 Å and all at 6.07 Å)", "energy_meV_per_magnetic_atom": -102}, {"order": "spins opposed in all of the Ce–Ce pairs at 3.98 Å, all at 4.59 Å, half at 5.37 Å and none at 6.07 Å", "energy_meV_per_magnetic_atom": -101}, {"order": "spins opposed in all of the Ce–Ce pairs at 3.98 Å, half at 4.59 Å, half at 5.37 Å and half at 6.07 Å", "energy_meV_per_magnetic_atom": -96}, {"order": "spins opposed in none of the Ce–Ce pairs at 3.98 Å, none at 4.59 Å, all at 5.37 Å and none at 6.07 Å", "energy_meV_per_magnetic_atom": -62}, {"order": "parallel spins", "energy_meV_per_magnetic_atom": 0}]}, "ground_state": {"method": "r²SCAN", "program": "dft", "energy_above_hull_meV_per_atom": 0}, "notes_on_the_results": {"notes": ["By their coarse meshes of k-points, the list's energies can be several meV off.", "The magnetic order is undecided, since the states that were compared may fill their orbitals differently. The values are for the one that ends lowest. Spins are opposed in all of the Ce–Ce pairs at 3.98 Å and in none at 4.60 Å. The spins form (010) layers 2.0 Å apart, two up and two down. The pairs that Se bridges at over 140° are Ce–Se–Ce at 6.08 Å (158°), all opposed.", "This is the lowest state found from 11 collinear starts. The list's distances and energies, per Ce, are from rougher runs with fewer k-points, on the structure relaxed from parallel spins. With the two compared states relaxed and with the full k-points, this state lies 24 meV per Ce below parallel spins. The list leaves out further states, from −62 up.", "In our runs on such 4f spins, the parallel order and the best opposed one mostly lie within a few meV, so a difference this large probably comes from another filling of the 4f orbitals. So the order is in doubt.", "The list's differences are far larger than the final runs', so its states probably have other fillings of the orbitals, and those differences aren't couplings of the spins."]}}